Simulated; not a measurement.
{"formula": "CeOsSi3", "space_group": "I4mm", "property": "Bader charges", "method": {"name": "r²SCAN, with Bader's analysis of the density", "program": "our DFT code", "known_error": "In our tests on over 100 crystals, our DFT code's and VASP's mean charges of an element differed by 0.01 e in the median, and by about 0.3 e at most, in perchlorates, where our DFT code's match a calculation with all the electrons."}, "notes": ["Sites are numbered by element in the order of the structure's list, and are given only where an element's atoms differ by 0.05 e or more.", "A Bader charge is not an oxidation state: in a salt it's usually smaller, and in an alloy it also counts how the atoms share the space.", "Our own script averages the atoms' charges, and gives any maximum of the density on a bond between two like atoms of a non-metal or metalloid to those atoms.", "Electrons between the atoms, as in an electride, count as an atom's unless the density has a maximum there.", "The values leave out spin–orbit coupling.", "The remaining notes are on the crystal's structure and ground state.", "r²SCAN leaves the 4f electron of trivalent Ce at the Fermi level, which can make an insulator a metal. A partly filled 4f shell has several states in r²SCAN, and a calculation can end in one that is up to 0.1 eV per atom above the lowest.", "r²SCAN can give a metal moments that are too large, or that the real one lacks, and can choose the wrong order."], "caution": "The crystal's structure or ground state is in some doubt; see the notes after the results.", "values": {"mean_charges_e": {"Ce": 1.55, "Os": -2.12, "Si": 0.19}, "charges_of_unlike_sites_e": {"Si1": -0.3, "Si2": 0.44}, "mean_basin_volumes_Å3": {"Ce": 19.3, "Os": 24.5, "Si": 14.9}}, "structure": {"cell": {"a": 4.211, "c": 9.985}, "sites": [["Ce", "2a", 0, 0, 0], ["Os", "2a", 0, 0, 0.3391], ["Si", "2a", 0, 0, 0.5734], ["Si", "4b", 0, 0.5, 0.2314]], "relaxed_in": "r²SCAN", "starting_structure": "a calculated one from the Materials Project"}, "ground_state": {"method": "r²SCAN", "program": "our DFT code", "energy_above_hull_meV_per_atom": 0, "magnetic_order": "antiferromagnetic", "kind_of_order_is_decided_in_this_method": false}, "notes_on_the_results": {"notes": ["The remaining notes are on the crystal's structure and ground state.", "The magnetic order is undecided, since the lowest states are too close to rank with confidence."]}, "run_times": {"this_property": ["Our DFT code, r²SCAN single point with Bader charges (10 atoms, 486 k-points, spin-polarised): 3.0 min on 4 vCPUs (AMD EPYC)."]}}